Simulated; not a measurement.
{"formula": "Ba8Bi5S", "space_group": "I-4", "property": "plasma frequency and Fermi velocity", "method": {"name": "r²SCAN+rVV10", "program": "The DFT code and BoltzTraP2 26.3.1", "known_error": "In our tests on 28 metals, its plasma frequencies missed the measured ones by 13% in the median and were mostly too high, most of all in the magnets Fe and FeSn, at 1.7 and 2.6 times the measured."}, "notes": ["BoltzTraP2 interpolated the bands from 144 irreducible k-points. The sums over the Fermi surface are at 300 K, without spin–orbit coupling. The plasma frequency is Drude's, unscreened. All electrons are taken to have one mean free path λ, which isn't calculated. Correlations that make electrons heavier are left out."], "caution": "The crystal's structure or ground state is in some doubt; see the notes after the results.", "values": {"plasma_frequency_eV": 1.32, "rms_fermi_velocity_1e5_m_per_s": 2.08, "resistivity_times_mean_free_path_1e-16_ohm_m2": 64.1, "lowest_plasma_frequency_eV": 1.32, "highest_plasma_frequency_eV": 1.33, "resistivity_times_mean_free_path_along_best_axis_1e-16_ohm_m2": 63.8, "resistivity_times_mean_free_path_along_worst_axis_1e-16_ohm_m2": 64.2}, "structure": {"cell": {"a": 10.419, "c": 10.521}, "sites": [["Ba", "8g", 0.0673, 0.1931, 0.2985], ["Ba", "8g", 0.0738, 0.3238, 0.9461], ["Bi", "2a", 0, 0, 0], ["Bi", "8g", 0.1248, 0.2499, 0.6236], ["S", "2c", 0, 0.5, 0.25]], "relaxed_in": "r²SCAN+rVV10", "starting_structure": "a calculated one from the Alexandria database"}, "ground_state": {"method": "r²SCAN+rVV10", "program": "dft", "energy_above_hull_meV_per_atom": 29, "magnetic_order": "none"}, "notes_on_the_results": {"notes": ["The plasma frequency is 1.32 eV in the ab plane and 1.33 along c, with a root mean square of 1.32. On their own k-mesh, these sums have 0.63 states per eV and atom at the Fermi level.", "The resistivity times λ is 64.2 × 10⁻¹⁶ Ω m² in the ab plane and 63.8 along c, with a harmonic mean of 64.1.", "The remaining notes are on the crystal's structure and ground state.", "The ground state's Fermi level lies about 0.3 eV below a gap of about 1.0 eV, with 1 hole between them for every 14 atoms.", "Spin–orbit coupling takes the ground state's density of states at the Fermi level from 0.62 to 0.34 per eV per atom. So large a change may come from a sharp peak, and is then unreliable."]}, "run_times": {"this_property": ["r²SCAN+rVV10 single point with band energies, 5 runs (14 atoms, 96 k-points): from 15 s (bands at 21 k-points) to 83 s (bands at 320 k-points) on 16 vCPUs (AMD EPYC), summing to 4.2 min.", "BoltzTraP2, band interpolation and Boltzmann transport, 3 runs (14 atoms, 5 bands): from 2 s (21 irreducible k-points) to 2 s (144 irreducible k-points) on 4 vCPUs (AMD EPYC), summing to 6 s.", "Together these used 68 vCPU-minutes."]}}